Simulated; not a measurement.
{"formula": "BaCaCuO3", "space_group": "Immm", "property": "random alloy", "of": {"alloy": "(Ba1-xCax)2CuO3", "x": 0.5}, "method": {"name": "r²SCAN on a special quasirandom cell of 60 atoms, at 0 K and without the entropy of mixing; the gap is HSE06's without spin–orbit coupling, from that cell's highest filled level to its lowest empty one", "program": "The DFT code, and icet 4.0 for the arrangement", "known_error": "In our tests on nine magnetic oxides of copper, HSE06's gap was always wider than the measured one, by 1.4 eV on average."}, "notes": ["The gap is that of one small arrangement, whose outermost levels may lie on a few atoms, so it can differ in a larger cell.", "Without a U, r²SCAN's gap in a compound with moments on an open d shell can be several times too narrow, or missing.", "r²SCAN can choose the wrong magnetic order for an end member, or give one to a crystal that really has none.", "The distances are means over each shared site's 7 nearest atoms.", "The formation energy is relative to fcc Ca, bcc Ba, fcc Cu and O₂ molecules."], "structure": {"cell": {"a": 3.573, "b": 3.943, "c": 12.596}, "sites": [[{"Ba": 0.5, "Ca": 0.5}, "4i", 0, 0, 0.353], ["Cu", "2a", 0, 0, 0], ["O", "2d", 0.5, 0, 0.5], ["O", "4i", 0, 0, 0.1539]], "relaxed_in": "r²SCAN", "starting_structure": "one between the relaxed Ba2CuO3 and Ca2CuO3, both begun in the structure of Ba2CuO3, which is a calculated one from the Materials Project"}, "values": {"band_gap_eV": 2.78, "mixing_energy_meV_per_atom": 55.0, "interaction_parameter_eV_per_shared_site": 0.66, "formation_energy_eV_per_atom": -2.249, "net_spin_moment_μB_per_atom": 0.0, "mean_sizes_of_spin_moments_in_atomic_spheres_μB": {"Cu": 0.44}, "density_g_per_cm3": 5.41, "volume_Å3_per_atom": 14.79, "volume_above_vegards_law_percent": 1.3, "mean_nearest_neighbour_distances_Å": {"Ba–O": 2.71, "Ca–O": 2.53}}, "ground_state": {"method": "r²SCAN", "program": "dft", "energy_above_hull_meV_per_atom": 67}, "notes_on_the_results": {"notes": ["Among measured and predicted phases the hull is of BaCuO2 (Cmcm) and CaO (Fm-3m), and lies 12 meV per atom below the end members in this structure, from which the mixing energy is taken.", "The cell's spins were started in the antiferromagnetic order that was found for Ca2CuO3. No other start was tried, so a lower state may exist, and a real alloy's spins may be disordered. The mixing energy is taken from each end member's own lowest state, which for Ba2CuO3 is antiferromagnetic.", "The structure is the supercell's average, in Ba2CuO3's symmetry, and the atoms lie up to 0.38 Å from its sites. A learned potential took the relaxation's first steps, and DFT finished it."]}, "run_times": {"this_property": ["r²SCAN single point, 7 runs: from 7 s (6 atoms, 120 k-points, spin-polarised) to 41 s (12 atoms, 144 k-points, spin-polarised, light settings) on 4 vCPUs (Intel Xeon), summing to 2.4 min.", "r²SCAN single point, 4 runs (12 atoms, spin-polarised): from 6 s (144 k-points, light settings) to 26 s (200 k-points) on 16 vCPUs (Intel Xeon), summing to 47 s.", "r²SCAN relaxation, 2 runs (6 atoms, 392 k-points): 10 s (5 steps) and 19 s (4 steps) on 4 vCPUs (Intel Xeon).", "r²SCAN relaxation, 2 runs (spin-polarised, 6 steps): 7 s (12 atoms, 90 k-points) and 22 s (6 atoms, 392 k-points) on 16 vCPUs (Intel Xeon).", "r²SCAN relaxation (12 atoms, 90 k-points, spin-polarised, 7 steps): 3.6 min on 16 vCPUs (Intel Xeon).", "r²SCAN single point, 2 runs (12 atoms, 200 k-points, spin-polarised): 56 to 86 s each on 16 vCPUs (Intel Xeon).", "r²SCAN single point with band energies, 2 runs (12 atoms, 200 k-points, spin-polarised): 9 s (bands at 41 k-points) and 18 s (bands at 96 k-points) on 16 vCPUs (Intel Xeon).", "The learned potential PET-MAD, first guess at the structure, which DFT may not use (6 atoms): 13 s on 4 vCPUs (AMD EPYC).", "r²SCAN single point, 12 runs: from 7 s (6 atoms, 392 k-points, light settings) to 19 s (12 atoms, 196 k-points, spin-polarised, light settings) on 4 vCPUs (AMD EPYC), summing to 2.0 min.", "r²SCAN single point, 6 runs (spin-polarised): from 7 s (12 atoms, 200 k-points, light settings) to 2.8 min (60 atoms, 48 k-points) on 16 vCPUs (AMD EPYC), summing to 3.8 min.", "r²SCAN relaxation, 2 runs (6 atoms): 10 s (240 k-points, 6 steps) and 13 s (480 k-points, 5 steps) on 4 vCPUs (AMD EPYC).", "r²SCAN relaxation, 6 runs: from 8 s (6 atoms, 480 k-points, spin-polarised, 6 steps) to 3.2 min (60 atoms, 36 k-points, spin-polarised, 5 steps) on 16 vCPUs (AMD EPYC), summing to 4.0 min.", "r²SCAN single point with band energies, 5 runs (spin-polarised): from 12 s (12 atoms, 288 k-points, bands at 54 k-points) to 6.9 min (60 atoms, 48 k-points, bands at 89 k-points) on 16 vCPUs (AMD EPYC), summing to 17 min.", "The learned potential PET-OMat, relaxations of the shaken end members, with the choice of their supercell (60 atoms): 30 s on 4 vCPUs (AMD EPYC).", "icet and the learned potential PET-OMat, search for a special quasirandom structure, and its relaxation to start DFT from (60 atoms): 46 s on 4 vCPUs (AMD EPYC).", "HSE06 single point with band energies (60 atoms, 6 k-points, bands at 7 k-points, spin-polarised): 3.2 min on 32 vCPUs (AMD EPYC).", "Together these used 11 vCPU-hours.", "Its runs, timed or not, include those on its pure end members."]}}